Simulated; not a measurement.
{"formula": "Ag2PbSnBr6", "space_group": "R-3", "property": "relaxed structure and formation energy", "method": {"name": "r²SCAN+rVV10", "program": "dft"}, "notes": ["A learned potential took the relaxation's first steps, and DFT finished it. No distortion of lower symmetry was looked for, except any that an order of spins or orbitals brings, so the crystal may be unstable against one.", "The values with spin–orbit coupling rest on a further run, with no atom moved. All the others leave it out. In our tests on four compounds of Pb, formation energies lay 0.12 eV per atom below measured enthalpies on average without the coupling, and 0.03 below with it.", "The hull is built from a list of measured and predicted phases of these elements, in the same method. Most of those were relaxed by a learned potential and then loosely by DFT, which in a few left the potential's cell as it was.", "In our tests the cohesive energies of 22 transition metals missed by 0.4 eV per atom on average, and a compound carries its elements' errors in proportion.", "Without spin–orbit coupling, which lowers free atoms of Tl, Pb, Bi and Po, the cohesive energy is too high.", "Our list of phases has no other structure of this formula, so none was compared.", "r²SCAN+rVV10 puts Cu's and Ag's filled d levels too high, so such a compound's gap is typically 1 to 2 eV too narrow, and can close.", "With spin–orbit coupling a gap in r²SCAN+rVV10 is usually too narrow, so it needn't be nearer the real one than the gap without."], "caution": "Some of these results are doubtful; see the notes after them.", "values": {"formation_energy_eV_per_atom": -0.697, "energy_above_hull_meV_per_atom": 43, "cohesive_energy_eV_per_atom": 2.88, "band_gap_eV": 2.3, "gap_is_direct": false, "least_direct_gap_eV": 2.5, "density_g_per_cm3": 5.47, "volume_Å3_per_atom": 30.98, "magnetic_order": "none", "formation_energy_with_spin_orbit_eV_per_atom": -0.663, "band_gap_with_spin_orbit_eV": 1.84, "least_direct_gap_with_spin_orbit_eV": 1.84, "dimensions_of_bonding": 3, "is_polar": false, "nearest_neighbours_Å": {"Ag–Br": 2.85, "Sn–Br": 2.96, "Pb–Br": 3.02}, "neighbours": {"Ag": "6 Br (3 at 2.85 and 3 at 2.93 Å) [AgBr₆ octahedron]", "Pb": "6 Br at 3.02 Å [PbBr₆ octahedron]", "Sn": "6 Br at 2.96 Å [SnBr₆ octahedron]", "Br": "2 Ag at 2.85 and 2.93 Å, 1 Sn at 2.96 Å and 1 Pb at 3.02 Å"}, "shortest_distances_of_other_pairs_Å": {"Ag–Sn": 3.51}, "lowest_mixture_of_other_formulas": [{"formula": "AgBr", "space_group": "Fm-3m", "share_of_atoms": 0.4, "formation_energy_eV_per_atom": -0.436, "structure_is_from": "the Materials Project"}, {"formula": "PbBr2", "space_group": "Pnma", "share_of_atoms": 0.3, "formation_energy_eV_per_atom": -1.055, "structure_is_from": "the Materials Project"}, {"formula": "SnBr2", "space_group": "Pnma", "share_of_atoms": 0.3, "formation_energy_eV_per_atom": -0.832, "structure_is_from": "the Materials Project"}], "energy_above_that_mixture_meV_per_atom": 43}, "structure": {"cell": {"a": 7.183, "c": 20.799}, "sites": [["Ag", "6c", 0, 0, 0.3315], ["Pb", "3a", 0, 0, 0], ["Sn", "3b", 0, 0, 0.5], ["Br", "18f", 0.0038, 0.3498, 0.9189]], "relaxed_in": "r²SCAN+rVV10", "before_relaxation": {"source": "a calculated one from the Alexandria database", "space_group": "R3", "cell": {"a": 7.497, "c": 20.853}, "sites": [["Ag", "3a", 0, 0, 0], ["Ag", "3a", 0, 0, 0.4259], ["Pb", "3a", 0, 0, 0.6785], ["Sn", "3a", 0, 0, 0.1941], ["Br", "9b", 0.0043, 0.6671, 0.5985], ["Br", "9b", 0.03, 0.3564, 0.7612]]}}, "notes_on_the_results": {"notes": ["The crystal's relaxation moved far from the starting structure.", "The crystal's relaxation began in space group R3 with 10 atoms in the primitive cell, and ended within 0.03 Å of the higher symmetry of space group R-3.", "Through its 6 Br, Ag shares a face with 1 Sn, edges with 3 Ag and 3 Pb, and corners with 3 Sn. Through its 6 Br, Pb shares edges with 6 Ag, and corners with 6 Sn. Through its 6 Br, Sn shares faces with 2 Ag, and corners with 6 Ag and 6 Pb.", "The formation energy is relative to fcc Ag, fcc Pb, grey Sn and solid Br₂.", "No moments survive from a start with parallel spins.", "The band gap is indirect, from Γ to the zone-boundary point k = (0, 0.5, 1). The least direct gap lies at Γ. Here k is in the reciprocal axes of the conventional cell."], "on_the_method": {"known_error": "On compounds with a large volume per atom in our tests, it missed measured formation enthalpies by 0.06 eV per atom and volumes by 1.7% on average. Its competing phases and elements may have used any of our builds. Put on one zero, their energies agreed within 0.13 meV per atom in nine of ten, but about one magnetic run in fifty ended in another state."}}, "run_times": {"relaxation_and_ground_state": ["The learned potential PET-MAD, first guess at the structure, which DFT may not use (10 atoms): 11 s on 4 vCPUs (AMD EPYC).", "r²SCAN+rVV10 single point, 2 runs (10 atoms): 5 s (25 k-points) and 17 s (3×3×3 k-mesh, spin-polarised) on 4 vCPUs (Intel Xeon).", "r²SCAN+rVV10 relaxation (10 atoms, 3×3×3 k-mesh, 12 steps): 46 s on 4 vCPUs (Intel Xeon).", "r²SCAN+rVV10 relaxation, 2 runs (10 atoms): 14 s (162 k-points, 2 steps) and 20 s (50 k-points, 4 steps) on 16 vCPUs.", "r²SCAN+rVV10 single point with band energies (10 atoms, 50 k-points, bands at 51 k-points): 10 s on 16 vCPUs (AMD EPYC).", "r²SCAN+rVV10 single point with band energies (10 atoms, 50 k-points, bands at 26 k-points): 22 s on 4 vCPUs (Intel Xeon).", "r²SCAN+rVV10+SOC single point with band energies, 2 runs (10 atoms, 25 k-points): 5 s (bands at 8 k-points) and 6 s (with a search for the band edges over many further k-points) on 16 vCPUs (AMD EPYC).", "Together these used 21 vCPU-minutes."]}}